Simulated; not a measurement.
{"formula": "YPO4", "space_group": "I4_1/amd", "property": "an insulator's band gap by Slater's half-occupation idea, a semilocal stand-in for GW", "method": {"name": "the DFT-1/2 method, starting from the crystal as relaxed in r²SCAN", "program": "VASP 6.6.1; Quantum ESPRESSO 7.5 for the free atoms' tabulated potentials", "run_in": "PBEsol-1/2", "in_general": "Ferreira, Marques and Teles's method (2008) adds to PBEsol the change in an atom's potential on losing half an electron, cut off to give the widest gap. It is self-consistent, without spin–orbit coupling. Against Tran and Blaha's measured gaps (2017), ours average 0.3 eV too wide for 32 semiconductors (at worst 1.0), and too narrow for five wide-gap oxides (0.5), seven wide-gap halides (1.0), and copper(I) oxide and halides (0.9). Quantum ESPRESSO's atomic code gives that change in the potential, and VASP the levels. Our own scripts trim the change, add it to the PAW data, choose the shells and radii, and find the band edges.", "caveats": ["Its base functional and its rule for d shells were kept here partly because the alternatives overshot measured gaps further, and this crystal may have been among those compared."]}, "values": {"band_gap_in_PBEsol-1/2_in_eV": 8.56, "excess_of_the_least_direct_gap_over_the_band_gap_in_PBEsol-1/2_in_eV": 0}, "structure": {"origin_choice": 2, "cell": {"a": 6.904, "c": 6.026}, "sites": [["Y", "4a", 0, 0.75, 0.125], ["P", "4b", 0, 0.25, 0.375], ["O", "16h", 0, 0.0754, 0.2157]], "relaxed_in": "r²SCAN", "starting_structure": "a measured one from the Crystallography Open Database"}, "notes_on_the_results": {"notes": ["Band gap in PBEsol-1/2, by VASP, on the structure that r²SCAN gave: 8.56 eV, direct, at Γ.", "In plain PBEsol, the valence top's projection on the atoms' orbitals is 100% O p. Half an electron was taken from O 2p.", "The radius was scanned on a coarser k-mesh, where plain PBEsol gives a gap of 5.85 eV. With O 2p's potential cut off at 1.24, 1.45 and 1.70 Å, the gap is 8.44, 8.52 and 7.98 eV, so 1.37 Å was taken, at the peak of a curve through those.", "With the correction, the projection is 100% O p at the valence top, and 29% P s, 27% O s, 19% Y d and 12% Y s at the conduction bottom. Only 59% of the bottom projects on the atoms' orbitals, so much of it lies outside their spheres, which those shares don't show.", "Band gap in r²SCAN itself, by our DFT code in the ground state: 6.59 eV, indirect, from Γ to a point near k = (0.36, 0.36, 0). Here k is in the reciprocal axes of the conventional cell."]}, "run_times": {"this_calculation": ["VASP, PBEsol-1/2 ground state and band-edge search, with the coarser runs that choose the correction (12 atoms, 4×4×4 k-mesh): 2.0 min on 16 vCPUs (AMD EPYC)."]}}